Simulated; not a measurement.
{"formula": "Cu2ZnSn0.625Ge0.375S4", "space_group": "I-4", "property": "random alloy", "of": {"alloy": "Cu2ZnSn1-xGexS4", "x": 0.375}, "method": {"name": "r²SCAN on a special quasirandom cell of 128 atoms, at 0 K and without the entropy of mixing; the gap is HSE06's without spin–orbit coupling, self-consistent on one k-point, plus what a dense mesh adds in the end members, and with degenerate band edges averaged", "program": "The DFT code, and icet 4.0 for the arrangement", "known_error": "In our tests on 80 compounds of Cu or Ag, HSE06 missed the measured gap by 0.35 eV on average, and was usually too narrow; in 15 alloys, mostly of tetrahedral semiconductors, its bowing was 0.2 eV off on average."}, "notes": ["In our tests two codes' mixing energies differed by up to 1.3 meV per atom, which here would be 0.04 eV in the interaction parameter.", "The distances are means over each shared site's 4 nearest atoms.", "The formation energy is relative to fcc Cu, hcp Zn, diamond Ge, grey Sn and orthorhombic S₈.", "Coordinates of k are in the reciprocal axes of the conventional cell."], "values": {"band_gap_eV": 1.49, "band_gap_with_spin_orbit_eV": 1.48, "gap_type": "direct", "valence_top_at": "Γ", "conduction_bottom_at": "Γ", "gaps_to_the_conduction_edge_at_other_points_eV": {"zone-boundary point k = (0.5, 0.5, 0)": 1.82}, "bowing_at_this_x_eV": 0.19, "end_members_gaps_in_this_structure_eV": {"Cu2ZnSnS4": 1.31, "Cu2ZnGeS4": 1.91}, "mixing_energy_meV_per_atom": 2.7, "interaction_parameter_eV_per_shared_site": 0.091, "formation_energy_eV_per_atom": -0.568, "density_g_per_cm3": 4.53, "volume_Å3_per_atom": 19.34, "volume_above_vegards_law_percent": 0.0, "mean_nearest_neighbour_distances_Å": {"Sn–S": 2.43, "Ge–S": 2.27}}, "structure": {"cell": {"a": 5.373, "c": 10.717}, "sites": [["Cu", "2a", 0, 0, 0], ["Cu", "2c", 0, 0.5, 0.25], ["Zn", "2b", 0, 0, 0.5], [{"Sn": 0.625, "Ge": 0.375}, "2d", 0, 0.5, 0.75], ["S", "8g", 0.2479, 0.2591, 0.3768]], "relaxed_in": "r²SCAN", "starting_structure": "one between the relaxed Cu2ZnSnS4 and Cu2ZnGeS4, both begun in the structure of Cu2ZnSnS4, which is a measured one from the Crystallography Open Database"}, "ground_state": {"method": "r²SCAN", "program": "dft", "energy_above_hull_meV_per_atom": 6}, "notes_on_the_results": {"notes": ["Among measured and predicted phases the hull is of Cu3GeS4 (I-42m), Cu3SnS4 (I-42m), ZnS (F-43m) and SnS (Pnma), and lies 3 meV per atom below the end members in this structure, from which the mixing energy is taken.", "The structure is the supercell's average, in Cu2ZnSnS4's symmetry, and the atoms lie up to 0.12 Å from its sites. A learned potential took the relaxation's first steps, and DFT finished it."]}, "run_times": {"this_property": ["r²SCAN single point, 4 runs (8 atoms): from 7 s (75 k-points, spin-polarised) to 12 s (245 k-points) on 4 vCPUs, summing to 35 s.", "r²SCAN relaxation (8 atoms, 128 k-points, 4 steps): 16 s on 4 vCPUs (Intel Xeon Platinum 8488C).", "r²SCAN single point with band energies, 2 runs (8 atoms, 128 k-points): 10 s (bands at 3 k-points) and 25 s (bands at 126 k-points) on 4 vCPUs (AMD EPYC).", "r²SCAN+SOC single point with band energies (8 atoms, 75 k-points, bands at 8 k-points): 20 s on 4 vCPUs (AMD EPYC).", "The learned potential PET-MAD, first guess at the structure, which DFT may not use (8 atoms): 12 s on 4 vCPUs (AMD EPYC).", "r²SCAN single point, 4 runs (8 atoms): from 11 s (75 k-points, spin-polarised) to 17 s (128 k-points) on 4 vCPUs (AMD EPYC), summing to 54 s.", "r²SCAN relaxation (8 atoms, 75 k-points, 5 steps): 10 s on 4 vCPUs (AMD EPYC).", "r²SCAN relaxation (128 atoms, 2×2×2 k-mesh, 4 steps): 2.3 min on 16 vCPUs (AMD EPYC).", "r²SCAN single point with band energies, 4 runs (8 atoms): from 6 s (75 k-points, bands at 3 k-points) to 15 s (75 k-points, bands at 80 k-points) on 4 vCPUs (AMD EPYC), summing to 35 s.", "r²SCAN single point with band energies (128 atoms, 1 k-point, bands at 2 k-points): 37 s on 16 vCPUs (AMD EPYC).", "The learned potential PET-MAD, relaxations of the shaken end members, with the choice of their supercell (128 atoms): 69 s on 4 vCPUs (AMD EPYC).", "HSE06 single point with band energies, 4 runs (8 atoms, bands at 2 k-points): from 15 s (16 k-points) to 22 s (5×5×5 k-mesh) on 16 vCPUs (AMD EPYC), summing to 73 s.", "icet and the learned potential PET-MAD, search for a special quasirandom structure, and its relaxation to start DFT from (128 atoms): 46 s on 4 vCPUs (AMD EPYC).", "r²SCAN+SOC single point with band energies, 2 runs (8 atoms, 16 k-points, bands at 2 k-points): 17 to 19 s each on 4 vCPUs (AMD EPYC).", "HSE06 single point with unfolded bands (128 atoms, 1 k-point, bands at 2 k-points): 31 min on 32 vCPUs (AMD EPYC).", "Together these used 18 vCPU-hours.", "Of these, the runs added for a random alloy's supercell (methods run: r²SCAN, a learned potential, HSE06, r²SCAN+SOC) used 18 vCPU-hours.", "A calculation may also rest on runs that weren't added for it.", "Its runs, timed or not, include those on its pure end members."]}}